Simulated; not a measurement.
{"formula": "ScIn(BO3)2", "space_group": "R-3", "property": "point defect", "of": {"defect": "Be on B's site"}, "method": {"name": "r²SCAN supercell at one k-point, searched from several starting structures in PBEsol, corrected for its size, and set against HSE06's band edges", "program": "VASP 6.6.1, with our DFT code for the band edges and the permittivity, and pydefect 0.10.1 for the correction", "known_error": "Twenty-four acceptors' levels were 0.26 eV from measured ones on average, and mostly too deep, and localised holes were up to 0.8 eV too deep; formation energies were 0.5 eV off for Schottky and Frenkel pairs, nearly all in halides, and a like calculation of neutral oxygen vacancies was 0.8 eV off."}, "notes": ["Charges from +1 to −1 were calculated, in a supercell of 80 atoms whose images lie 9.6 Å apart. There, at one mean-value k-point, away from Γ, VASP relaxed nine defect structures with PBEsol, and then, with r²SCAN, the best at each charge that the defect held. A relaxation stops, often at its first step in the second functional, once it is predicted to gain under 4 meV more in the first or 8 meV in the second, and that gain is counted. One that runs out of steps may have up to 50 meV left. The size correction (after Kumagai and Oba) uses a static permittivity of 10.4 to 10.9 by axis.", "The remaining notes are on the crystal's structure and ground state.", "The gap in r²SCAN is typically 20 to 30% too narrow, by our tests."], "caution": "Some of these results are doubtful; see the notes after them.", "structure": {"cell": {"a": 4.804, "c": 15.387}, "sites": [["Sc", "3a", 0, 0, 0], ["In", "3b", 0, 0, 0.5], ["B", "6c", 0, 0, 0.2503], ["O", "18f", 0.0084, 0.2907, 0.7493]], "relaxed_in": "r²SCAN", "starting_structure": "a calculated one, made by putting other elements into a structure from the Materials Project or the Crystallography Open Database and relaxing it with the learned potential PET-OMat"}, "values": {"host_band_gap_eV": 5.97, "stable_charges": [0, -1], "further_charges_may_be_stable": true, "transition_levels": [{"charges": "0/-1", "above_valence_band_eV": 1.46, "below_conduction_band_eV": 4.51, "kind": "hole localised at the defect"}], "formation_energy_with_fermi_level_at_valence_band_top_eV": {"+1": 2.64, "0": 2.2, "-1": 3.66}, "formation_energy_with_fermi_level_in_mid_gap_eV": 0.67, "growth_for_these_energies": {"favours_the_defect": "most", "chemical_potentials_from_elements_at_0_K_eV": {"Be": -4.86, "B": -5.1}, "in_equilibrium_with": ["O₂ gas at 1000 K and 1 bar", "solid InBO₃ from the Materials Project", "solid BeO from the Materials Project", "solid Sc₂O₃ from the Materials Project"]}, "unpaired_electrons": {"0": 1, "-1": 0}, "capture_of_a_carrier": {"charge_before": 0, "captures": "electron", "zero_phonon_line_eV": 4.51, "relaxation_energy_eV": 1.27, "mean_phonon_energy_meV": 70, "huang_rhys_factor": 18.2, "classical_barrier_to_nonradiative_capture_eV": 2.09, "emission_peak_if_radiative_eV": 3.25, "emission_width_at_300_K_eV": 0.75}}, "ground_state": {"method": "r²SCAN", "program": "our DFT code", "energy_above_hull_meV_per_atom": 0, "magnetic_order": "none"}, "notes_on_the_results": {"notes": ["Aligned by the mean electrostatic potential, HSE06's valence-band top lies 0.82 eV below r²SCAN's, and its conduction-band bottom 0.31 eV above r²SCAN's, whose gap is 4.85 eV with the supercell's settings. Unless it is said below, a deep level stays put while those edges move, so its depth changes by that edge's shift.", "At the level (0/−1) the hole is localised on a single O (one with 1 Be, 1 In and 1 Sc neighbours). Its energy is taken from the orbital that it empties, in the distorted cell with that orbital filled, since r²SCAN would spread it out, and moves with the valence-band top from r²SCAN to HSE06. It isn't known whether the defect can turn positive, since no starting structure put a second hole into the first one's distortion.", "At a charge of −1, it has 3 O at 1.52 Å, where B had 3 O at 1.38 Å. At a charge of 0 the defect has the localised hole. 79% of its orbital is on one O. The O's bond to Be, of 1.52 Å, lengthens by 0.06 Å, its bond to Sc, of 2.00 Å, lengthens by 0.23 Å, and its bond to In, of 2.09 Å, lengthens by 0.12 Å.", "At a charge of +1 it or the atoms near it can rearrange, but the best such structure that was found misses being stable by 0.44 eV where it comes nearest: it has 3 O at 1.40 to 1.53 Å, where B had 3 O at 1.38 Å, and lies 0.4 Å off the site, and two O have formed a bond of 1.56 Å.", "At a charge of 0 the defect can capture an electron from the conduction-band bottom, which frees 4.51 eV. The atoms then move, by 2.3 amu^½ Å in mass-weighted distance, and give 1.27 eV to phonons, so the emission peaks at 3.25 eV. Of that relaxation, 0.41 eV is the correction for the cell's size, mostly for the ions' polarisation beyond it. The motion and its forces are only those within the cell. By the forces that set off that motion, the phonons' mean energy is 70 meV, and so the Huang–Rhys factor is 18. That makes the band 0.70 eV wide at half its height in the cold, and 0.75 eV at 300 K. The two states' parabolas cross 2.1 eV up, which is the classical barrier to capture without light. Any error in HSE06's gap passes into these energies. Stiff modes rule the phonons' mean energy, so the Huang–Rhys factor is a lower bound. The electron is taken from its band's edge, though by this method it first traps itself in this crystal, by 0.59 eV, which would lower the zero-phonon line by as much. In our tests in GaN, this method's emission peaks were 0.15 to 0.9 eV too low.", "By this method a hole also traps itself in the perfect crystal, by 0.54 eV, so no more than the rest of its depth binds it to the defect.", "O₂ is taken as no richer than at 1000 K and 1 bar, and all else is at 0 K. With the Fermi level less than 2.31 eV below the conduction-band bottom its energy is below zero, so it would form until it had pushed the Fermi level back.", "Only the nearest neighbours are listed, so longer bonds may be left out. HSE06 often makes so wide a gap too narrow, by a few tenths of an eV or, in the widest, by over 2 eV, so levels may lie further from one edge or both than is given, and one just inside the true gap may be missed. The edges' error also passes into the formation energies of charged states, and of those with a shallow or localised carrier."]}, "run_times": {"this_property": ["Our DFT code, r²SCAN single point (10 atoms, 100 k-points): 7 s on 4 vCPUs (Intel Xeon Platinum 8488C).", "Our DFT code, HSE06 single point with band energies (10 atoms, 4×4×4 k-mesh, bands at 1 k-point): 16 s on 16 vCPUs (AMD EPYC).", "Our DFT code, r²SCAN single point with band energies (10 atoms, 196 k-points, bands at 4 k-points): 6 s on 4 vCPUs (Intel Xeon).", "Our DFT code, r²SCAN DFPT Γ-point phonons, permittivity and Born charges with their ground state (10 atoms, 100 k-points, further k-points of its own for the field's response): 15 s on 16 vCPUs (AMD EPYC).", "pydefect, finite-size charge corrections, 13 runs: 2 to 5 s each on 4 vCPUs (AMD EPYC), summing to 37 s.", "Its runs, timed or not, include those on the perfect crystal, and any on an element, but not those behind its hull of competing phases."]}}